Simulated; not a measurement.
{"formula": "EuZn2Sn2", "space_group": "P4/nmm", "property": "relaxed structure and formation energy", "method": {"name": "r²SCAN", "program": "dft", "known_error": "On alloys and other crystals with few anions or none in our tests, it missed measured formation enthalpies by 0.05 eV per atom and volumes by 1.5% on average. Its competing phases and elements may have used any of our builds. Put on one zero, their energies agreed within 0.13 meV per atom in nine of ten, but about one magnetic run in fifty ended in another state."}, "notes": ["A learned potential took the relaxation's first steps, and DFT finished it. No distortion of lower symmetry was looked for, except any that an order of spins or orbitals brings, so the crystal may be unstable against one.", "The values with spin–orbit coupling rest on a further run, with no atom moved and the spins started along c. All the others leave it out.", "The hull is built from a list of measured and predicted phases of these elements, in the same method. Most of those were relaxed by a learned potential and then loosely by DFT, which in a few left the potential's cell as it was.", "The states at the Fermi level are averaged over about 0.1 eV.", "A label such as Zn1 counts that element's sites, in the structure's order.", "So a metal's formation energy can be about 0.1 eV too high for each Sn atom, as our fit to measured intermetallics also finds, with a wide scatter. That changes its energy above the hull only where elemental Sn is a competing phase.", "r²SCAN can choose the wrong magnetic order in a metal."], "caution": "Some of these results are doubtful; see the notes after them.", "values": {"formation_energy_eV_per_atom": -0.397, "energy_above_hull_meV_per_atom": 13, "cohesive_energy_eV_per_atom": 2.73, "band_gap_eV": 0.0, "states_at_fermi_level_per_eV_per_atom": 0.2, "unenhanced_sommerfeld_coefficient_mJ_per_K2_per_mol_of_atoms": 0.47, "density_g_per_cm3": 7.3, "volume_Å3_per_atom": 23.67, "magnetic_order": "antiferromagnetic", "kind_of_order_is_decided_in_this_method": false, "net_moment_μB_per_formula_unit": 0.0, "formation_energy_with_spin_orbit_eV_per_atom": -0.397, "band_gap_with_spin_orbit_eV": 0.0, "states_at_fermi_level_with_spin_orbit_per_eV_per_atom": 0.21, "dimensions_of_bonding": 3, "is_polar": false, "nearest_neighbours_Å": {"Zn–Sn": 2.58, "Eu–Sn": 3.49}, "neighbours": {"Eu": "8 Sn (4 at 3.49 and 4 at 3.66 Å) and 8 Zn (4 at 3.51 and 4 at 3.58 Å) [1 more Sn at 4.22 Å]", "Zn1": "4 Sn at 2.74 Å, 4 Zn at 3.25 Å and 4 Eu at 3.58 Å", "Zn2": "5 Sn (1 at 2.58 and 4 at 2.76 Å) and 4 Eu at 3.51 Å", "Sn1": "4 Zn at 2.76 Å, 4 Sn at 3.25 Å and 4 Eu at 3.66 Å [distorted cuboctahedron]", "Sn2": "5 Zn (1 at 2.58 and 4 at 2.74 Å) and 4 Eu at 3.49 Å"}, "lowest_mixture_of_other_formulas": [{"formula": "EuSn3", "space_group": "Pm-3m", "share_of_atoms": 0.453, "formation_energy_eV_per_atom": -0.473, "structure_is_from": "the Materials Project"}, {"formula": "Eu4Zn51", "space_group": "R-3", "share_of_atoms": 0.367, "formation_energy_eV_per_atom": -0.227, "structure_is_from": "the Materials Project"}, {"formula": "EuZnSn", "space_group": "P6_3mc", "share_of_atoms": 0.18, "formation_energy_eV_per_atom": -0.626, "structure_is_by_analogy": true}], "energy_above_that_mixture_meV_per_atom": 13}, "structure": {"origin_choice": 2, "cell": {"a": 4.601, "c": 11.183}, "sites": [["Eu", "2c", 0.25, 0.25, 0.2449], ["Zn", "2a", 0.75, 0.25, 0], ["Zn", "2c", 0.25, 0.25, 0.637], ["Sn", "2b", 0.75, 0.25, 0.5], ["Sn", "2c", 0.25, 0.25, 0.8675]], "relaxed_in": "r²SCAN", "before_relaxation": {"source": "a calculated one from the Materials Project", "space_group": "P4/nmm", "origin_choice": 2, "cell": {"a": 4.63, "c": 11.374}, "sites": [["Eu", "2c", 0.25, 0.25, 0.244], ["Zn", "2a", 0.75, 0.25, 0], ["Zn", "2c", 0.25, 0.25, 0.6384], ["Sn", "2b", 0.75, 0.25, 0.5], ["Sn", "2c", 0.25, 0.25, 0.8672]]}}, "notes_on_the_results": {"notes": ["The formation energy is relative to distorted bcc Eu (antiferromagnetic in r²SCAN), hcp Zn and grey Sn.", "Another structure of this formula, one from the Materials Project in space group P2_1/m, lies 1 meV per atom below the crystal, which counts as a tie, and has nearly the same volume.", "The relaxed crystal is itself among the listed phases, one from the Materials Project, and the Materials Project or the COD lists a sample in its space group.", "The magnetic order is undecided, since the lowest states are too close to rank with confidence.", "It has no gap, as the valence and conduction bands overlap, by at least 0.56 eV.", "With spin–orbit coupling it has no gap, as the valence and conduction bands overlap by at least 0.59 eV. Without it there is none, as they overlap by at least 0.56 eV. The two overlaps come from different k-points, so a change in them needn't all be the coupling's."]}, "run_times": {"relaxation_and_ground_state": ["r²SCAN single point, 4 runs (10 atoms, spin-polarised): from 10 s (36 k-points) to 29 s (196 k-points, light settings) on 4 vCPUs (AMD EPYC), summing to 77 s.", "r²SCAN single point, 8 runs (spin-polarised): from 9 s (20 atoms, 98 k-points, light settings) to 23 s (10 atoms, 512 k-points) on 16 vCPUs (AMD EPYC), summing to 2.2 min.", "r²SCAN relaxation (10 atoms, 192 k-points, spin-polarised, 5 steps): 17 s on 16 vCPUs (AMD EPYC).", "r²SCAN single point with band energies, 3 runs (20 atoms, 256 k-points, spin-polarised): from 27 s (bands at 17 k-points) to 50 s (bands at 57 k-points) on 16 vCPUs (AMD EPYC), summing to 1.8 min.", "r²SCAN single point with density of states (20 atoms, 50 k-points, 400-point k-mesh for the density of states, spin-polarised): 24 s on 16 vCPUs (AMD EPYC).", "r²SCAN+SOC single point with density of states (20 atoms, 50 k-points, 400-point k-mesh for the density of states): 96 s on 16 vCPUs (AMD EPYC).", "r²SCAN+SOC single point with band energies (20 atoms, 50 k-points, bands at 12 k-points): 57 s on 16 vCPUs (AMD EPYC).", "Together these used 2.0 vCPU-hours."]}}